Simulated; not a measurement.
{"material": "ZrCr₂ on 3C-SiC(110)", "family": "contacts to silicon carbide", "design": {"semiconductor": "3C-SiC", "face": "(110)", "contact": "ZrCr2"}, "name": "ZrCr₂ on 3C-SiC(110)", "semiconductor": "3C-SiC", "semiconductor_face": "(110)", "contact": "ZrCr2", "contact_structure": "relaxed from COD 1524738", "contact_space_group": "Fd-3m", "spin": "none, so any magnetic order is left out", "terminating_element": null, "segregated_element": null, "method": "Periodic cells of alternating semiconductor and contact, each with two interfaces and its own orientation of the contact, which takes the strain. The learned potential PET-MAD chose each cell's endings and arrangement. Our DFT code then relaxed all but the semiconductor's middle in r²SCAN (PAW, 480 eV). A barrier joins r²SCAN's Fermi level to the bulk's HSE06 band edges through the electrostatic potential in that middle, with spin–orbit coupling in the valence edge. It and the interface energy are means of the cell's two interfaces. The interface energy is against the bulk semiconductor and the strained contact, whose strain energy is the learned potential's, at the chemical potentials given, which are in the middle of any range that is left free, and against the pure element for any added atoms. That with no reservoir has each cell at the potentials that favour it least, of those that the two crystals allow. A relaxation has settled once its forces are under 0.12 eV/Å and the next step promises under 0.03 eV, or once they are under 0.35 eV/Å and two steps have gained under 0.03 eV.", "check_against_measurements": {"summary": "This method failed its comparison with measurements on such contacts. Against 8 published barriers of cleanly laid or reacted contacts on bare 6H-SiC, it was 0.39 eV off (root mean square), and 0.18 eV too high on average. Seven more, on oxygen-covered 3C-SiC, were 0.71 eV too low. Over all 15, the difference between two contacts was 0.51 eV off, which is worse than the 0.41 eV of predicting none, and had the right sign in only 12 of 23 pairs that differ by 0.2 eV or more. Most compounds, and interface energies, are unchecked. The calculated gaps are 0.11 to 0.14 eV under the measured ones in Hara's thesis (Kyoto University). So these values are this method's, and aren't known to be a real contact's.", "properties": {}}, "notes": ["with one cell, the barrier is that of the arrangement found, and another search could give a different one", "every interface is clean and at 0 K; the search lets the outer 3 to 4 Å of each crystal mix, which for a reactive metal can take up most or all of the contact, as that may be only 11 Å thick", "the search is short and can miss the lowest arrangement, and the barriers have no image lowering or band bending", "the k-mesh is shifted to leave out the zone's centre, so states at a band's very edge aren't sampled; a negative barrier means that the Fermi level lies in the band, and its size is rough", "VASP supplied the band edges' small steps from the k-mesh to the true extrema, and the spin–orbit shift"], "electron_barrier_eV": 0.23, "hole_barrier_eV": 2.0, "hse06_band_gap_eV": 2.22, "interface_energy_J_per_m2": 1.49, "interface_energy_with_no_reservoir_J_per_m2": 1.63, "values_are": "means over the cells", "cells_without_a_result": 0, "barrier_standard_error_eV": 0.27, "barrier_standard_error_is": "from the 0.27 eV by which such a contact's cells usually scatter", "chemical_potentials_against_the_elements_eV": {"Si": -0.36, "C": -0.36, "Zr": 0.0, "Cr": 0.0}, "cells": [{"contact_face": "(110)", "contact_strains_percent": [6.1, 6.1], "area_angstrom2": 40.2, "formula": "C35Cr22Si37Zr12", "electron_barrier_eV": 0.23, "hole_barrier_eV": 2.0, "interface_energy_J_per_m2": 1.49, "rough_electron_barriers_at_the_semiconductors_upper_and_lower_faces_from_the_field_in_its_middle_eV": [0.06, 0.39], "k_mesh": [6, 4, 1], "largest_force_eV_per_angstrom": 0.093, "relaxation_settled": true, "thickest_mixed_layer_angstrom": 0.0, "contact_atoms": 34, "contact_atoms_over_3.6_angstrom_from_the_semiconductors": 21, "structure_from_the_learned_potential": {"lattice_angstrom": [[3.079, 4.354, 0.0], [-6.157, 4.354, 0.0], [-1.602, 3.695, 32.274]], "species": ["Cr", "Zr", "Cr", "Zr", "Cr", "Cr", "Cr", "Zr", "Cr", "Zr", "C", "Si", "Si", "Si", "C", "C", "Si", "C", "Si", "Si", "C", "Si", "C", "Si", "C", "Si", "C", "Si", "C", "Si", "C", "Si", "C", "Si", "C", "Si", "C", "Si", "C", "Si", "C", "Si", "C", "Si", "C", "Si", "C", "Si", "C", "Si", "C", "Si", "C", "Si", "C", "Si", "C", "Si", "C", "Si", "C", "Si", "C", "Si", "C", "Si", "C", "C", "Si", "Si", "C", "Si", "C", "Si", "Si", "C", "C", "C", "Si", "C", "Si", "Si", "Cr", "Zr", "Zr", "Cr", "Cr", "Cr", "Cr", "Cr", "Zr", "Zr", "Cr", "Cr", "Zr", "Zr", "Cr", "Cr", "Cr", "Cr", "Zr", "Zr", "Cr", "Cr", "Cr", "Cr"], "cartesian_positions_angstrom": [[-1.446, 7.186, -11.744], [0.083, 4.481, -11.748], [-3.017, 5.072, -11.734], [0.042, 1.244, -11.721], [-2.313, 2.824, -10.707], [-3.741, 7.185, -10.519], [-0.105, 3.188, -9.444], [-4.45, 4.325, -9.411], [1.48, 4.751, -9.193], [-1.55, 5.576, -9.173], [-3.12, 7.762, -8.501], [-2.18, 2.625, -8.345], [1.6, 2.335, -8.252], [-0.026, 4.323, -7.003], [-1.589, 1.119, -6.981], [-4.59, 5.399, -6.895], [-0.021, 0.049, -6.93], [-1.519, 5.441, -6.887], [-3.001, 4.366, -6.821], [-1.535, 6.524, -5.41], [-3.078, 3.243, -5.346], [-4.608, 6.537, -5.365], [-3.082, 7.634, -5.405], [-1.544, 2.164, -5.407], [0.003, 3.238, -5.42], [-3.079, 4.354, -3.848], [-1.539, 5.442, -3.848], [-6.157, 4.354, -3.848], [-4.618, 5.442, -3.848], [0.0, 4.354, -3.848], [-1.539, 1.088, -3.848], [-1.539, 6.531, -2.309], [-3.079, 3.265, -2.309], [-4.618, 6.531, -2.309], [-3.079, 7.619, -2.309], [-1.539, 2.177, -2.309], [0.0, 3.265, -2.309], [-3.079, 4.354, -0.77], [-1.539, 5.442, -0.77], [-6.157, 4.354, -0.77], [-4.618, 5.442, -0.77], [0.0, 4.354, -0.77], [-1.539, 1.088, -0.77], [-1.539, 6.531, 0.77], [-3.079, 3.265, 0.77], [-4.618, 6.531, 0.77], [-3.079, 7.619, 0.77], [-1.539, 2.177, 0.77], [0.0, 3.265, 0.77], [-3.079, 4.354, 2.309], [-1.539, 5.442, 2.309], [-6.157, 4.354, 2.309], [-4.618, 5.442, 2.309], [0.0, 4.354, 2.309], [-1.539, 1.088, 2.309], [-1.539, 6.531, 3.848], [-3.079, 3.265, 3.848], [-4.618, 6.531, 3.848], [-3.079, 7.619, 3.848], [-1.539, 2.177, 3.848], [0.0, 3.265, 3.848], [-3.075, 4.353, 5.378], [-1.546, 5.454, 5.41], [-6.155, 4.349, 5.398], [-4.612, 5.436, 5.392], [-0.005, 4.356, 5.368], [-1.538, 1.078, 5.391], [0.007, 3.23, 6.879], [-1.537, 2.179, 6.907], [-4.607, 6.521, 6.919], [-3.076, 3.242, 6.909], [-1.547, 6.53, 6.99], [-3.091, 7.64, 6.988], [0.002, 4.347, 8.358], [-3.008, 4.345, 8.404], [-4.564, 5.409, 8.473], [-1.511, 5.418, 8.484], [-1.616, 1.143, 8.478], [-0.054, 0.086, 8.525], [0.185, 3.368, 9.901], [-2.252, 2.299, 9.947], [-4.295, 6.582, 9.956], [1.712, 4.505, 10.746], [-1.436, 4.888, 10.827], [-4.608, 3.862, 10.847], [-0.128, 2.163, 11.29], [-3.768, 6.493, 12.262], [-2.369, 2.216, 12.288], [-1.522, 6.536, 13.292], [-3.07, 4.361, 13.31], [0.052, 3.822, 13.408], [0.014, 0.518, 13.416], [-3.826, 6.53, 14.578], [-2.288, 2.19, 14.592], [-4.567, 3.792, 15.761], [-1.552, 4.928, 15.751], [0.012, 2.19, 15.78], [1.551, 4.368, 15.777], [-2.297, 2.191, 16.972], [-3.834, 6.539, 16.948], [0.034, 3.814, 18.149], [-0.006, 0.572, 18.143], [-1.514, 6.527, 18.152], [-3.047, 4.343, 18.157], [-3.814, 6.537, 19.306], [-2.284, 2.19, 19.366]]}, "structure_relaxed_in_r2scan": {"lattice_angstrom": [[3.079, 4.354, 0.0], [-6.157, 4.354, 0.0], [-1.637, 3.682, 32.171]], "species": ["Cr", "Zr", "Cr", "Zr", "Cr", "Cr", "Cr", "Zr", "Cr", "Zr", "C", "Si", "Si", "Si", "C", "C", "Si", "C", "Si", "Si", "C", "Si", "C", "Si", "C", "Si", "C", "Si", "C", "Si", "C", "Si", "C", "Si", "C", "Si", "C", "Si", "C", "Si", "C", "Si", "C", "Si", "C", "Si", "C", "Si", "C", "Si", "C", "Si", "C", "Si", "C", "Si", "C", "Si", "C", "Si", "C", "Si", "C", "Si", "C", "Si", "C", "C", "Si", "Si", "C", "Si", "C", "Si", "Si", "C", "C", "C", "Si", "C", "Si", "Si", "Cr", "Zr", "Zr", "Cr", "Cr", "Cr", "Cr", "Cr", "Zr", "Zr", "Cr", "Cr", "Zr", "Zr", "Cr", "Cr", "Cr", "Cr", "Zr", "Zr", "Cr", "Cr", "Cr", "Cr"], "cartesian_positions_angstrom": [[-1.422, 7.186, -11.74], [0.117, 4.514, -11.733], [-2.986, 5.05, -11.709], [0.06, 1.257, -11.671], [-2.294, 2.884, -10.653], [-3.726, 7.225, -10.49], [-0.136, 3.223, -9.472], [-4.438, 4.327, -9.413], [1.523, 4.737, -9.188], [-1.543, 5.638, -9.172], [-3.106, 7.715, -8.49], [-2.115, 2.604, -8.309], [1.557, 2.345, -8.271], [-0.053, 4.315, -7.025], [-1.605, 1.113, -6.976], [-4.593, 5.402, -6.914], [-0.021, 0.036, -6.938], [-1.522, 5.451, -6.877], [-2.997, 4.371, -6.822], [-1.536, 6.533, -5.407], [-3.078, 3.246, -5.339], [-4.614, 6.536, -5.372], [-3.087, 7.636, -5.399], [-1.544, 2.161, -5.402], [0.002, 3.238, -5.418], [-3.079, 4.354, -3.848], [-1.539, 5.442, -3.848], [-6.157, 4.354, -3.848], [-4.618, 5.442, -3.848], [0.0, 4.354, -3.848], [-1.539, 1.088, -3.848], [-1.539, 6.531, -2.309], [-3.079, 3.265, -2.309], [-4.618, 6.531, -2.309], [-3.079, 7.619, -2.309], [-1.539, 2.177, -2.309], [0.0, 3.265, -2.309], [-3.079, 4.354, -0.77], [-1.539, 5.442, -0.77], [-6.157, 4.354, -0.77], [-4.618, 5.442, -0.77], [0.0, 4.354, -0.77], [-1.539, 1.088, -0.77], [-1.539, 6.531, 0.77], [-3.079, 3.265, 0.77], [-4.618, 6.531, 0.77], [-3.079, 7.619, 0.77], [-1.539, 2.177, 0.77], [0.0, 3.265, 0.77], [-3.079, 4.354, 2.309], [-1.539, 5.442, 2.309], [-6.157, 4.354, 2.309], [-4.618, 5.442, 2.309], [0.0, 4.354, 2.309], [-1.539, 1.088, 2.309], [-1.539, 6.531, 3.848], [-3.079, 3.265, 3.848], [-4.618, 6.531, 3.848], [-3.079, 7.619, 3.848], [-1.539, 2.177, 3.848], [0.0, 3.265, 3.848], [-3.074, 4.359, 5.38], [-1.544, 5.459, 5.41], [-6.153, 4.355, 5.403], [-4.61, 5.442, 5.388], [-0.004, 4.359, 5.372], [-1.538, 1.081, 5.388], [0.007, 3.232, 6.881], [-1.543, 2.185, 6.905], [-4.598, 6.527, 6.92], [-3.073, 3.256, 6.903], [-1.544, 6.542, 6.996], [-3.088, 7.654, 6.992], [-0.011, 4.351, 8.36], [-3.003, 4.35, 8.418], [-4.554, 5.412, 8.46], [-1.512, 5.429, 8.49], [-1.634, 1.158, 8.47], [-0.049, 0.112, 8.542], [0.198, 3.332, 9.881], [-2.283, 2.275, 9.959], [-4.363, 6.53, 9.972], [1.71, 4.454, 10.672], [-1.397, 4.852, 10.871], [-4.614, 3.832, 10.888], [-0.176, 2.154, 11.297], [-3.748, 6.463, 12.256], [-2.356, 2.193, 12.279], [-1.54, 6.496, 13.302], [-3.081, 4.306, 13.318], [0.053, 3.771, 13.412], [0.017, 0.489, 13.412], [-3.826, 6.486, 14.564], [-2.294, 2.155, 14.596], [-4.568, 3.759, 15.75], [-1.555, 4.897, 15.734], [0.01, 2.155, 15.758], [1.559, 4.334, 15.746], [-2.303, 2.171, 16.933], [-3.835, 6.514, 16.9], [0.031, 3.79, 18.101], [-0.016, 0.546, 18.08], [-1.51, 6.501, 18.108], [-3.04, 4.324, 18.094], [-3.821, 6.516, 19.22], [-2.298, 2.168, 19.315]]}}], "notes_on_the_results": {"notes": ["the search could add or remove atoms at the chemical potentials given, as if from a reservoir, and the interface energy includes what that gained; had the two crystals been their only source, with pure elements left over, the same cells would give 1.63 J/m², or less if those elements reacted in turn"]}, "run_times": ["structure search with the learned potential PET-MAD (106 atoms): 550 s on 16 vCPUs (AMD EPYC).", "r²SCAN relaxation in our DFT code (106 atoms): 197 s on 16 vCPUs (Intel Xeon).", "r²SCAN single point in our DFT code (106 atoms): 487 s on 16 vCPUs (Intel Xeon)."]}